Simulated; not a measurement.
{"formula": "Ti2NbIr", "space_group": "P4_2/mmc", "property": "Mössbauer parameters", "of": {"nucleus": "193Ir"}, "method": {"name": "r²SCAN", "program": "dft", "known_error": "These runs use the DFT code's usual PAW data, as the ground state did."}, "notes": ["The hyperfine field rests on the calculated magnetic order, leaves out its orbital and dipolar parts, which can be as large, and isn't given as a value. It has hardly been tested at this nucleus, and may be several times off.", "Spin–orbit coupling is left out, which can move the gradients at and beside Ir. In our tests it moved some heavy elements' by next to nothing, and Bi's in Bi₂Se₃ by over half.", "The gradients are those of the magnetic state, whose order, uneven filling of the orbitals or slight distortion can give a site a gradient or an asymmetry that the structure's symmetry forbids."], "caution": "The crystal's structure or ground state is in some doubt; see the notes after the results.", "values": {"sites": {"Ir": {"isomer_shift_mm_per_s": 1.87, "quadrupole_splitting_mm_per_s": 1.02, "Vzz_1e21_V_per_m2": 6.4, "asymmetry": 0.48, "Vzz_axis": "at right angles to c", "contact_hyperfine_field_T": null}}}, "structure": {"cell": {"a": 5.071, "c": 5.02}, "sites": [["Ti", "4j", 0.2492, 0, 0], ["Nb", "2f", 0.5, 0.5, 0.25], ["Ir", "2c", 0, 0.5, 0]], "relaxed_in": "r²SCAN", "starting_structure": "a calculated one from the Open Quantum Materials Database"}, "ground_state": {"method": "r²SCAN", "program": "dft", "energy_above_hull_meV_per_atom": 0, "magnetic_order": "antiferromagnetic", "kind_of_order_is_decided_in_this_method": false}, "notes_on_the_results": {"notes": ["The parameters are for atoms at rest. Velocities are for the γ ray of 73 keV. The splitting has the sign of eQVzz, for the ground level's tabulated quadrupole moment Q of +751 mb (Stone, IAEA, INDC(NDS)-0833, 2021).", "At Ir the calculation gives a contact hyperfine field of size 0.8 T.", "By Löwdin's projections in the DFT code, Ir's d orbitals hold 7.90 electrons, and dxy + dx²−y² − (dxz + dyz)/2 − dz² is +0.01, with z along the axis of Vzz. These counts move charge from anions to cations, so they compare only between sites with like neighbours, and to about 0.03 electron. A positive imbalance makes Vzz more positive, but uneven p orbitals, which aren't counted, often outweigh it.", "The isomer shift is against Ir metal, from the density at the nucleus by a straight line that is fitted to the measured shifts of 7 sites. So few sites make the known error itself unsure, and five of them are complex ions, which we calculated in salts of our own choice.", "The remaining notes are on the crystal's structure and ground state.", "The magnetic order is undecided, since the lowest states are too close to rank with confidence. DFT often gives a metal weak moments that the real one lacks, so this one's may not be real."]}, "run_times": {"this_property": ["r²SCAN single point with electric field gradients (8 atoms, 3,136 k-points, spin-polarised): 3.0 min on 16 vCPUs (Intel Xeon).", "r²SCAN single point with electric field gradients on a coarser k-mesh as a check (8 atoms, 1,458 k-points, spin-polarised): 2.3 min on 4 vCPUs (Intel Xeon).", "r²SCAN single point (8 atoms, 686 k-points, spin-polarised): 34 s on 16 vCPUs (AMD EPYC).", "Together these used 66 vCPU-minutes."]}}